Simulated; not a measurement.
{"material": "amorphous Co₈₅B₁₀Ga₅", "nominal_atomic_percent": {"B": 10.0, "Co": 85.0, "Ga": 5.0}, "how_its_cells_were_made": "The learned potential PET-OMat-S 1.0 cooled 4 melts of about 100 atoms (starting temperature 2500 to 2700 K) at 70 to 220 K/ps, with its pressure corrected to DFT's, to 45% of their starting temperature, and then to 300 K in a few ps. VASP, in r²SCAN at one k-point, with collinear spin from a ferromagnetic start, then relaxed each glass's atoms and volume at 0 K. So fast a quench leaves more disorder than a real glass has, and the composition may really crystallise or unmix.", "cell": "Number 2 of 4. One cell's values scatter about the glass's.", "atoms_in_the_cell": {"B": 10, "Co": 85, "Ga": 5}, "structure": {"method": "A learned potential's quench, relaxed in r²SCAN by VASP.", "cubic_cell_side_angstrom": 10.165, "positions_angstrom": {"B": [[4.23, 9.34, 0.76], [7.53, 2.13, 9.53], [9.02, 2.87, 8.14], [8.99, 5.8, 0.13], [0.22, 3.13, 0.73], [4.43, 2.81, 0.91], [1.86, 7.46, 2.12], [5.54, 5.96, 5.01], [9.66, 9.94, 8.71], [5.47, 0.7, 4.27]], "Co": [[8.82, 9.44, 6.97], [5.57, 7.01, 7.48], [9.69, 0.78, 2.9], [6.73, 5.17, 6.58], [7.28, 4.69, 4.42], [1.95, 5.4, 2.03], [4.42, 0.28, 2.54], [6.5, 9.09, 7.32], [1.25, 1.29, 1.11], [3.29, 5.49, 10.15], [3.74, 3.28, 9.07], [4.56, 7.64, 5.47], [1.46, 0.91, 8.91], [0.6, 6.68, 7.56], [6.95, 9.74, 5.21], [0.71, 2.19, 4.99], [5.53, 8.68, 3.62], [6.09, 8.78, 1.35], [0.43, 9.93, 5.18], [7.15, 0.61, 3.03], [9.12, 5.81, 5.85], [1.83, 5.6, 5.82], [0.47, 9.37, 0.22], [4.97, 4.11, 4.42], [5.7, 2.54, 2.69], [6.01, 6.46, 3.09], [3.03, 7.01, 7.79], [8.49, 9.53, 1.11], [0.78, 3.15, 8.88], [5.14, 3.16, 6.82], [8.17, 2.06, 1.44], [6.11, 1.02, 0.83], [8.02, 8.56, 3.21], [0.97, 6.68, 3.88], [8.08, 7.21, 7.36], [2.79, 9.25, 9.29], [3.91, 2.02, 4.68], [3.92, 9.07, 7.23], [0.5, 3.92, 6.66], [8.7, 3.8, 10.02], [9.33, 7.67, 9.31], [5.3, 0.77, 6.47], [7.04, 7.33, 5.22], [8.51, 3.3, 6.09], [9.48, 1.46, 9.75], [8.48, 2.8, 3.61], [7.27, 5.73, 9.18], [6.1, 3.57, 0.21], [0.85, 2.9, 2.69], [2.22, 0.68, 6.22], [0.41, 8.86, 2.96], [1.01, 9.04, 7.7], [3.86, 9.83, 4.97], [7.82, 7.01, 1.26], [5.23, 9.74, 9.18], [6.54, 2.27, 5.01], [2.7, 3.07, 6.53], [7.6, 0.02, 9.19], [2.26, 4.85, 8.12], [3.56, 6.13, 3.91], [7.55, 1.38, 7.2], [3.58, 1.11, 0.33], [7.11, 3.58, 8.14], [6.86, 7.99, 9.43], [10.1, 1.38, 7.16], [4.44, 7.57, 9.55], [1.97, 0.65, 3.53], [1.86, 7.33, 10.14], [10.11, 7.13, 1.45], [3.89, 7.32, 1.75], [0.71, 5.26, 9.98], [8.7, 0.98, 5.06], [4.08, 5.28, 6.33], [2.31, 3.45, 0.68], [2.4, 9.39, 1.52], [5.05, 5.02, 8.52], [9.17, 5.07, 8.09], [2.54, 4.01, 4.13], [9.68, 4.77, 1.91], [5.71, 1.79, 8.77], [2.85, 8.43, 3.58], [9.39, 7.99, 5.12], [4.26, 4.55, 2.11], [8.64, 6.35, 3.46], [3.2, 2.34, 2.48]], "Ga": [[3.58, 1.22, 8.03], [2.01, 8.05, 5.75], [5.65, 6.02, 0.71], [0.03, 4.47, 4.25], [7.29, 4.48, 2.02]]}}, "density": {"method": "The volume that VASP's r²SCAN gave after the learned potential's quench.", "known_error": "Against 31 measured amorphous metals it was 3% high on average, and its root-mean-square error in a change was 9%.", "g_per_cm3": 8.64}}